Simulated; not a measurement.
{"formula": "Na5CuF8", "space_group": "Cmmm", "property": "magnetic ground state among collinear orders", "method": {"name": "r²SCAN", "program": "dft", "known_error": "On insulators without a U in our tests, it told rightly whether a magnet has a net moment or is an antiferromagnet in 124 of 135, missed measured ordered moments by 0.4 μB on average, and gave an order to 9 of 22 that really have none. Its competing phases and elements may have used any of our builds. Put on one zero, their energies agreed within 0.13 meV per atom in nine of ten, but about one magnetic run in fifty ended in another state."}, "notes": ["The moments are spins alone, and a site's is that within a sphere whose radius is about 0.4 of its atom's shortest bond.", "A label such as F2 counts that element's sites, in the structure's order."], "caution": "Some of these results are doubtful; see the notes after them.", "values": {"magnetic_order": "ferromagnetic", "kind_of_order_is_decided_in_this_method": false, "net_moment_μB_per_formula_unit": 2.0, "magnetisation_T": 0.12, "site_moments_μB": {"Cu": 1.21, "F2": 0.12, "F3": 0.13}, "list_of_orders": [{"order": "spins opposed in none of the Cu–Cu pairs at 5.60 Å and half at 6.49 Å", "energy_meV_per_magnetic_atom": -0.1}, {"order": "spins opposed in half of the Cu–Cu pairs at 5.60 Å and all at 6.49 Å", "energy_meV_per_magnetic_atom": -0.1}, {"order": "parallel spins", "energy_meV_per_magnetic_atom": 0}, {"order": "spins opposed in half of the Cu–Cu pairs at 5.60 Å and half at 6.49 Å", "energy_meV_per_magnetic_atom": 0.0}, {"order": "spins opposed in all of the Cu–Cu pairs at 5.60 Å and half at 6.49 Å", "energy_meV_per_magnetic_atom": 0.1}]}, "structure": {"cell": {"a": 6.486, "b": 9.132, "c": 6.491}, "sites": [["Na", "2a", 0, 0, 0], ["Na", "8m", 0.25, 0.25, 0.2429], ["Cu", "2d", 0, 0, 0.5], ["F", "4i", 0, 0.2393, 0], ["F", "4j", 0, 0.2091, 0.5], ["F", "8o", 0.2022, 0, 0.2902]], "relaxed_in": "r²SCAN", "starting_structure": "a calculated one, made by putting other elements into a structure from the Materials Project or the Crystallography Open Database and relaxing it with the learned potential PET-OMat"}, "ground_state": {"method": "r²SCAN", "program": "dft", "energy_above_hull_meV_per_atom": 31}, "notes_on_the_results": {"notes": ["By their coarse meshes of k-points, the list's energies can be several meV off.", "The lowest orders that were compared lie within 1 meV per magnetic atom of each other, so in this method the crystal would order only below about 10 K, if at all, unless other pairs of spins couple more strongly.", "Learned potentials relaxed some other structures of this formula and put them higher, and DFT didn't calculate them, so one may still be lower.", "The magnetic order is undecided, since the lowest states are too close to rank with confidence. One of them has opposed spins and no net moment, and the values are for another.", "No state is clearly lower than this one, of those found from seven collinear starts. The list's distances and energies, per Cu, are from rougher runs with fewer k-points, on the structure relaxed from parallel spins. With the full k-points, and relaxed only where that promised a gain, the best other state lies 0.1 meV per Cu lower. That is so slight that parallel spins are shown by convention. In the rougher runs, an opposed order at −0.1 meV per Cu has a gap in r²SCAN that is 0.06 eV wider than parallel spins'. The list leaves out further states, from +0.2 up.", "Without a U, the gap in r²SCAN of a compound with moments on an open d shell can be several times too narrow."]}}